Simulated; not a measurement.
{"formula": "MgHgS2", "space_group": "Cm", "property": "refractive index and optical absorption", "method": {"name": "r²SCAN by independent particles, moved to HSE06's gap, without excitons, local fields, phonons or spin–orbit coupling", "program": "dft", "known_error": "In our tests on 54 crystals with direct gaps over 1.2 eV, it missed the refractive index measured below the gap by 3% on average, while Abbe numbers were about a quarter too high, and absorption near the edge was often only half the measured."}, "notes": ["If p, d or f levels of Hg form a band edge, spin–orbit coupling mixes them, which can shrink the spread between polarisations.", "The onsets share the error of HSE06's gap. In our tests on 150 semiconductors to which it gave 1 to 4 eV, HSE06 missed the measured gap by 0.3 eV on average, and was up to about 1 eV too narrow in ionic ones.", "The remaining notes are on the crystal's structure and ground state.", "The gap in r²SCAN is typically 20 to 30% too narrow, by our tests."], "caution": "Some of these results are doubtful; see the notes after them.", "structure": {"cell": {"a": 13.597, "b": 4.113, "c": 7.047, "beta": 100.27}, "sites": [["Mg", "2a", 0, 0, 0], ["Mg", "2a", 0.2533, 0, 0.7495], ["Hg", "2a", 0.5029, 0, 0.5053], ["Hg", "2a", 0.7493, 0, 0.2364], ["S", "2a", 0.0709, 0, 0.7035], ["S", "2a", 0.3114, 0, 0.4403], ["S", "2a", 0.5571, 0, 0.1745], ["S", "2a", 0.8171, 0, 0.9194]], "relaxed_in": "r²SCAN", "starting_structure": "a calculated one from the Alexandria database"}, "values": {"refractive_index_at_long_wavelengths": 2.34, "electronic_permittivity": 5.45, "refractive_index_at_589_nm": 2.62, "refractive_index_at_589_nm_by_polarisation": {"at 48° from c": 2.57, "at 38° from a": 2.58, "along b": 2.72}, "birefringence_at_long_wavelengths": 0.02, "birefringence_at_589_nm": 0.148, "abbe_number": null, "onset_of_direct_absorption_at_1_per_μm_eV": 2.12, "onset_above_band_gap_eV": 0.08, "onset_of_direct_absorption_at_10_per_μm_eV": 2.97, "direct_absorption_at_589_nm_per_μm": 0.93, "efficiency_of_an_ideal_solar_cell_0.5_μm_thick_by_direct_absorption_percent": 19.7}, "ground_state": {"method": "r²SCAN", "program": "dft", "energy_above_hull_meV_per_atom": 36, "magnetic_order": "none"}, "notes_on_the_results": {"notes": ["Every transition is moved up by 0.55 eV, which makes the least direct gap 2.04 eV, as in HSE06. That is also its band gap.", "The transition across r²SCAN's least direct gap, at Γ, is allowed: its Kane energy 2|p|²/m is 2.38 eV, as a mean over polarisations. Another strong transition lies only 0.13 eV higher, and isn't counted.", "Some polarisation reaches 1 per μm at 2.05 eV, and at 2.26 eV all of them do, a spread of 0.21 eV. The first polarisation lies along b and the last at 38° from c, 90° apart.", "Up to 9 eV, the mean ε₂, smoothed by 0.1 eV, has peaks of 5.3 at 4.3 eV, 6.9 at 7.8 eV and 7.3 at 8.6 eV.", "Light of 589 nm lies above the direct gap, so the index there is the real part of a complex one, which we haven't tested and which can change fast with the wavelength. The mean index rises by 0.1418 from 656 to 486 nm, for an Abbe number of 11.4, which doesn't count, since the crystal absorbs at or near those wavelengths.", "Sunlight (AM1.5G) offers 13.8 mA/cm² above the band gap of 2.04 eV, of which a film 500 nm thick on a mirror, with no reflection at its front, absorbs 12.3. With only the radiative loss of a perfect absorber with that gap, a film's efficiency would be 19.7%."]}, "run_times": {"this_property": ["HSE06 single point with band energies (8 atoms, 80 k-points, bands at 2 k-points): 22 s on 16 vCPUs (AMD EPYC).", "r²SCAN single point with independent-particle optics (8 atoms, 80 k-points, 79 bands, k·p interpolation between the k-points): 35 s on 4 vCPUs (AMD EPYC).", "r²SCAN single point with independent-particle optics (8 atoms, 80 k-points, 1 k-point for the optics, 13 empty bands): 14 s on 4 vCPUs (AMD EPYC).", "Together these used 9.1 vCPU-minutes."]}}